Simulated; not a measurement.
{"formula": "ZnFe2O4", "space_group": "Fd-3m", "property": "the elastic constants, and the bulk, shear and Young's moduli", "method": {"name": "small strains, starting from the crystal as relaxed in r²SCAN+D4", "program": "our DFT code", "run_in": "r²SCAN+D4", "as_run": ["Our DFT code strained the relaxed crystal, in r²SCAN+D4."], "in_general": "The cell is strained slightly along each independent direction, its atoms are relaxed, and the elastic constants are read from the stresses, in the ground state's own method and magnetic order. The moduli are Hill's means for a dense polycrystal at 0 K. They say how a perfect crystal gives at first, and nothing of when it yields or breaks. Our DFT code, VASP or ABINIT gives the forces and stresses, and our own scripts fit the constants to them. Outside our DFT code they also relax the atoms, and they correct VASP's stress for its cutoff."}, "notes": ["Our DFT code strained the relaxed crystal, in r²SCAN+D4."], "caution": "Some of these results are doubtful; see the notes after them.", "structure": {"origin_choice": 2, "cell": {"a": 8.468}, "sites": [["Zn", "8a", 0.125, 0.125, 0.125], ["Fe", "16d", 0.5, 0.5, 0.5], ["O", "32e", 0.26, 0.26, 0.26]], "relaxed_in": "r²SCAN+D4", "starting_structure": "a measured one from the Crystallography Open Database"}, "values": {"bulk_modulus_in_GPa": null, "shear_modulus_in_GPa": null, "Young's_modulus_in_GPa": null}, "notes_on_the_results": {"notes": ["Stiffness: no reliable result. By the program dftd4, D4's coefficients change steeply with the strain, as they do at a step in that term, so the stresses give no reliable elastic constants.", "A linear fit to the stresses all the same gives, in GPa, C₁₁ = 486, C₁₂ = 383, C₄₄ = 42.5 (atoms relaxed under strains of about 1%, averaged over magnetic domains). Hill's mean of those gives a bulk modulus of 417 GPa and a shear modulus of 45.9 GPa. These numbers may be far off, and don't count as results."]}, "run_times": {"this_calculation": ["Our DFT code, r²SCAN+D4 relaxation in a fixed cell for the elastic constants, 4 runs (28 atoms, 64 k-points, spin-polarised): from 76 s (3 steps) to 27 min (27 steps) on 16 vCPUs (Intel Xeon), summing to 43 min.", "Our DFT code, r²SCAN+D4 relaxation in a fixed cell for the elastic constants, unconverged (28 atoms, 64 k-points, spin-polarised, 30 steps): 15 min on 16 vCPUs (Intel Xeon).", "Our DFT code, r²SCAN+D4 single point for the elastic constants (28 atoms, 64 k-points, spin-polarised): 50 s on 16 vCPUs (Intel Xeon).", "dftd4, D4 dispersion coefficients under strain (28 atoms): 1 s on 4 vCPUs (Intel Xeon).", "Together these used 16 vCPU-hours."]}}